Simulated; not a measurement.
{"formula": "CuGa5", "space_group": "P2_1/m", "property": "Bader charges", "method": {"name": "r²SCAN, with Bader's analysis of the density", "program": "our DFT code", "known_error": "In our tests on over 100 crystals, our DFT code's and VASP's mean charges of an element differed by 0.01 e in the median, and by about 0.3 e at most, in perchlorates, where our DFT code's match a calculation with all the electrons."}, "notes": ["Sites are numbered by element in the order of the structure's list, and are given only where an element's atoms differ by 0.05 e or more.", "A Bader charge is not an oxidation state: in a salt it's usually smaller, and in an alloy it also counts how the atoms share the space.", "Our own script averages the atoms' charges, and gives any maximum of the density on a bond between two like atoms of a non-metal or metalloid to those atoms.", "Electrons between the atoms, as in an electride, count as an atom's unless the density has a maximum there."], "structure": {"cell": {"a": 3.967, "b": 12.48, "c": 4.654, "beta": 115.19}, "sites": [["Cu", "2e", 0.1413, 0.25, 0.287], ["Ga", "2e", 0.8517, 0.25, 0.7039], ["Ga", "4f", 0.2819, 0.0713, 0.5661], ["Ga", "4f", 0.428, 0.625, 0.8524]], "relaxed_in": "r²SCAN", "starting_structure": "a calculated one from the Alexandria database"}, "values": {"mean_charges_e": {"Cu": -0.37, "Ga": 0.07}, "charges_of_unlike_sites_e": {"Ga1": 0.2, "Ga2": -0.03, "Ga3": 0.12}, "mean_basin_volumes_Å3": {"Cu": 14.2, "Ga": 18.0}}, "ground_state": {"method": "r²SCAN", "program": "our DFT code", "energy_above_hull_meV_per_atom": 71, "magnetic_order": "none"}, "notes_on_the_results": {"notes": ["The remaining notes are on the crystal's structure and ground state.", "The crystal's structure is within 0.1 Å of space group Cmcm."]}, "run_times": {"this_property": ["Our DFT code, r²SCAN single point with Bader charges (12 atoms, 462 k-points): 23 s on 16 vCPUs (AMD EPYC)."]}}